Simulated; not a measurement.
{"formula": "Ca2Ag2In", "space_group": "Immm", "property": "electric field gradients and quadrupole couplings", "method": {"name": "r²SCAN", "program": "dft", "known_error": "In our tests on 74 crystals, 83 quadrupole couplings of various elements lay typically 10% from the measured ones, and within 25% four times in five, though small ones can be far off."}, "notes": ["The gradients are for atoms at rest. Vzz is the tensor's principal value of largest size. A coupling is the size of eQVzz/h, for the isotope's tabulated quadrupole moment Q (Stone, IAEA, INDC(NDS)-0833, 2021).", "Spin–orbit coupling is left out, which can move the gradients at and beside In. In our tests it moved some heavy elements' by next to nothing, and Bi's in Bi₂Se₃ by over half."], "caution": "Some of these results are doubtful; see the notes after them.", "structure": {"cell": {"a": 4.648, "b": 6.039, "c": 8.98}, "sites": [["Ca", "4i", 0, 0, 0.2983], ["Ag", "4g", 0, 0.2726, 0], ["In", "2b", 0, 0.5, 0.5]], "relaxed_in": "r²SCAN", "starting_structure": "a guess, made by putting other elements into a known structure and scaling its cell"}, "values": {"sites": {"Ca": {"Vzz_1e21_V_per_m2": 0.75, "asymmetry": 0.24, "isotope": "43Ca", "quadrupole_coupling_size_MHz": 0.738, "highest_NQR_line_MHz": 0.157}, "Ag": {"Vzz_1e21_V_per_m2": 12.3, "asymmetry": 0.15}, "In": {"Vzz_1e21_V_per_m2": 2.9, "asymmetry": 0.49, "Vzz_axis": "along c", "isotope": "115In", "quadrupole_coupling_size_MHz": 54.2, "highest_NQR_line_MHz": 8.85}}}, "ground_state": {"method": "r²SCAN", "program": "dft", "energy_above_hull_meV_per_atom": 0, "magnetic_order": "none"}, "notes_on_the_results": {"notes": ["By Löwdin's projections, In's p orbital along the axis of Vzz holds 1.08 electrons, and the two across it 0.98 each on average. These counts move charge from anions to cations, so they compare only between sites with like neighbours, and to about 0.03 electron. In our tests an imbalance of under 0.2 electron followed the gradient poorly.", "At Ca and Ag, a coarser mesh of k-points may change the gradient by up to a quarter, or by 0.04 × 10²¹ V/m² where it is small."]}, "run_times": {"this_property": ["r²SCAN single point with electric field gradients (5 atoms, 3,456 k-points): 17 s on 16 vCPUs (Intel Xeon).", "r²SCAN single point with electric field gradients (5 atoms, 1,728 k-points): 26 s on 4 vCPUs (Intel Xeon).", "r²SCAN single point (5 atoms, 768 k-points): 13 s on 4 vCPUs (AMD EPYC).", "Together these used 7.1 vCPU-minutes."]}}